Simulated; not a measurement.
{"material": "amorphous SiO₂/largely crystalline HfO₂ with an oxide layer of 50% Po and 50% Ti", "family": "dipole layers between amorphous silica and largely crystalline hafnia", "design": {"dopant": "Po", "codopant": "Ti", "share": 50}, "added_cations_1e14_per_cm2": {"Po": 3.63, "Ti": 3.63}, "method": "Learned potentials made this structure. NEP89 quenched the two films, and PET-MAD relaxed them, and then, with every mass set to 25 u, melted the middle of the stack at 5000 K, held it at 3200 K for 4.5 ps, cooled it to 1400 K in 9 ps and then to 100 K, and relaxed it. r²SCAN at 500 eV (PAW, Γ point, dipole correction) then relaxed it for up to 12 steps, towards 0.12 eV/Å. Atoms tagged 0 stayed where the potentials put them, and those tagged 2 moved as one body. The undoped stacks' and crystalline oxides' values were calculated beforehand in the DFT code, with the same PAW files. A threshold shift is the vacuum step of a blank, which is the same stack with a layer of HfO₂, less this stack's.", "check_against_measurements": "This method missed its check: for six elements, differences between mean shifts were 0.32 V off, where 0.25 was allowed and predicting no change gives 0.44. That supports a large change's direction, and not its size. The other quantities are unchecked. No measured shift was compared for Po. Measured with Ti alone, in other stacks: about +0.25 V for 1 nm of its oxide (Maeng et al., Applied Physics Letters 96, 082905, 2010).", "limits": "There is no silicon channel, gate metal or fixed charge, and the layer was put at the interface by hand. The potentials have no explicit long-range electrostatics. PET-MAD's energies favour large dipoles more than r²SCAN's do, so it probably exaggerates differences between layers. The slab's free faces can set its gap. The melt's height is fixed by an assumed volume for each oxide, which the added thickness mostly repeats.", "note": "This is one small glass. Its step scatters from glass to glass by 0.6 to 1.2 V, depending on the layer, so only the mean of many is a prediction. A state's shares are as the DFT code divides it among the atoms, and another division would give other shares.", "zero_of_the_shifts": "The blank only adds HfO₂ to HfO₂, which should shift nothing, yet its vacuum step lies 0.26 ± 0.05 V from that of the stack with no layer, for an unknown cause. So the zero of these shifts is unsure by about that much, and those from the blank were mostly more negative than the measured ones.", "threshold_shift_of_all_cells_V": {"mean": -0.823, "standard_error": 0.069, "cells": 125, "mean_from_the_stack_with_no_layer": -0.55}, "r2SCAN": {"vacuum_step_hafnia_less_silica_eV": -0.704, "slab_gap_eV": 3.365, "highest_filled_state_shares": {"O": 0.95, "Si": 0.0, "Hf": 0.04, "Po": 0.0, "Ti": 0.0}, "lowest_empty_state_shares": {"O": 0.3, "Si": 0.01, "Hf": 0.03, "Po": 0.16, "Ti": 0.49}, "threshold_shift_V": -1.192, "largest_force_left_eV_per_angstrom": 0.333, "dopants": {"Po": {"effective_coordination_number": 3.49, "oxygen_bond_angstrom": 2.071, "share_of_its_oxygens_on_Si": 0.67, "share_of_its_oxygens_on_Hf": 0.27}, "Ti": {"effective_coordination_number": 4.75, "oxygen_bond_angstrom": 1.885, "share_of_its_oxygens_on_Si": 0.22, "share_of_its_oxygens_on_Hf": 0.72}}, "Si_O_Si_bridges": 39, "oxygens_on_one_Si": 19, "O_O_bonds": 0}, "structure_from_the_learned_potentials": {"cell_angstrom": [10.5, 10.5, 29.0], "elements": "O O O O Si Si O Si Si Si Si O O Si O O O O Si O O O Si O O O Si Si O Si Si Si Si O O O O Si O O O Si O Si O O O O Si O O O O O O Si Si O Si O O O O O Si O O O O Si O O Hf O O O O O O O O O O O O O O Hf O Hf O Hf O O Hf O O O O O Hf Hf O Hf O O O O O Hf O Hf Hf Hf O Hf O Hf O Hf O O O O O O Hf Hf Hf O Hf O O O Hf Hf Hf O O O O Hf Hf O O O O Po Po O Ti Ti O Ti O Po O Po O O O O O O O Ti O O", "tags": "111001101011111101001001001001000101011101111011100000110100111010100101112111121122211222112212121121212222222112221212121211122212112121121112111111111111111111111111", "positions_angstrom": [[1.052, 3.798, 10.691], [10.252, 7.315, 12.735], [5.734, 6.164, 16.258], [1.158, 9.436, 7.222], [10.282, 9.322, 8.029], [7.053, 5.561, 12.956], [8.963, 3.185, 10.349], [3.871, 9.848, 6.537], [2.972, 3.704, 16.615], [7.702, 5.45, 6.488], [3.869, 0.175, 9.401], [4.24, 7.322, 10.873], [0.903, 6.546, 10.365], [8.515, 8.054, 16.236], [5.405, 9.008, 13.268], [10.249, 2.897, 12.742], [6.388, 6.367, 6.289], [9.404, 3.685, 15.121], [8.786, 3.986, 8.881], [4.925, 8.612, 6.367], [10.173, 4.834, 8.816], [4.45, 1.598, 8.858], [5.206, 7.167, 7.05], [7.183, 7.19, 13.283], [5.641, 7.363, 8.615], [8.546, 9.056, 5.449], [3.823, 6.339, 12.137], [4.771, 2.083, 7.345], [7.656, 3.997, 5.754], [1.009, 5.078, 9.658], [1.164, 9.407, 5.611], [3.706, 4.853, 7.945], [9.131, 0.048, 5.852], [4.867, 4.771, 9.135], [3.899, 6.18, 7.009], [6.49, 5.367, 11.42], [9.299, 10.493, 7.481], [5.316, 4.451, 10.687], [6.744, 8.212, 10.95], [7.719, 9.958, 12.707], [9.624, 7.906, 7.568], [1.049, 10.292, 10.64], [2.29, 6.732, 12.503], [9.221, 2.583, 13.932], [5.019, 9.73, 10.043], [0.422, 7.996, 5.203], [2.528, 0.347, 10.273], [5.988, 2.989, 10.682], [5.394, 8.116, 10.06], [3.931, 3.467, 7.113], [6.352, 2.299, 7.213], [4.395, 0.877, 6.302], [0.125, 0.099, 5.145], [2.744, 9.601, 5.352], [9.992, 1.985, 17.697], [10.403, 2.758, 11.147], [9.46, 7.758, 5.932], [1.281, 9.035, 11.658], [7.792, 2.586, 6.559], [8.871, 6.288, 5.712], [3.973, 4.806, 11.561], [3.153, 7.762, 18.287], [6.386, 4.568, 14.055], [8.246, 1.367, 5.57], [6.829, 8.61, 12.536], [8.867, 2.793, 7.77], [3.769, 4.398, 15.409], [2.251, 5.004, 8.644], [7.91, 5.144, 8.094], [1.015, 7.399, 11.752], [3.472, 9.816, 8.125], [0.107, 9.535, 9.562], [7.119, 9.552, 18.59], [9.924, 8.131, 15.341], [1.462, 9.6, 23.852], [8.34, 4.306, 18.132], [4.698, 6.509, 13.448], [5.881, 4.112, 17.731], [5.626, 5.885, 19.607], [6.704, 6.102, 23.855], [3.094, 9.49, 20.214], [3.045, 4.622, 17.999], [1.776, 7.85, 22.035], [9.52, 9.605, 23.802], [9.516, 6.11, 23.81], [5.638, 9.642, 20.033], [0.375, 2.796, 20.012], [5.557, 0.853, 23.424], [4.307, 4.36, 21.842], [8.149, 6.106, 22.333], [5.029, 1.642, 14.968], [4.582, 7.784, 19.732], [4.306, 0.853, 21.837], [7.032, 4.355, 22.039], [6.829, 6.006, 17.944], [7.031, 0.854, 22.039], [3.171, 6.02, 20.197], [4.262, 6.112, 23.8], [8.343, 9.313, 20.168], [3.993, 2.505, 17.0], [5.561, 4.354, 23.427], [4.49, 0.858, 19.762], [7.031, 7.854, 22.042], [4.424, 4.177, 19.59], [1.78, 0.853, 22.035], [9.559, 0.854, 21.849], [9.518, 2.604, 23.804], [6.705, 9.604, 23.855], [1.777, 4.356, 22.029], [2.894, 9.602, 22.319], [4.264, 9.605, 23.792], [9.781, 1.226, 19.667], [5.609, 3.677, 15.637], [0.314, 0.852, 23.43], [9.558, 4.356, 21.85], [5.556, 7.853, 23.428], [0.332, 4.852, 17.929], [0.315, 4.353, 23.431], [0.461, 6.128, 20.157], [0.312, 7.851, 23.433], [0.307, 9.977, 19.507], [1.461, 6.099, 23.853], [8.652, 5.18, 13.018], [1.461, 2.606, 23.846], [3.128, 0.598, 18.316], [3.302, 2.592, 20.233], [5.111, 7.649, 15.053], [2.897, 6.104, 22.322], [8.147, 9.604, 22.331], [4.264, 2.605, 23.791], [9.726, 4.436, 19.759], [6.705, 2.604, 23.851], [4.654, 9.722, 15.529], [2.089, 10.119, 16.474], [8.149, 2.604, 22.33], [9.67, 7.77, 19.704], [2.896, 2.605, 22.317], [7.869, 0.973, 18.755], [8.611, 9.833, 16.829], [9.559, 7.851, 21.849], [8.406, 6.181, 20.11], [1.799, 6.176, 18.673], [1.926, 9.444, 18.489], [4.306, 7.852, 21.839], [7.707, 2.336, 13.282], [1.495, 3.252, 16.19], [7.21, 2.303, 16.472], [7.038, 1.388, 11.557], [7.629, 0.452, 15.396], [5.942, 7.912, 18.229], [4.152, 0.632, 16.687], [10.292, 3.438, 16.823], [0.632, 7.793, 18.215], [7.252, 2.729, 18.456], [8.334, 2.842, 20.187], [1.684, 9.137, 14.75], [3.01, 7.72, 15.21], [9.901, 6.06, 14.418], [9.478, 1.147, 14.704], [0.216, 1.167, 10.956], [8.402, 7.717, 17.921], [5.57, 0.355, 17.762], [2.825, 0.072, 13.689], [7.054, 8.513, 15.577], [5.744, 2.528, 19.623], [4.596, 0.208, 13.818], [5.245, 1.038, 12.291], [8.41, 6.343, 15.861]]}, "structure_after_r2SCAN": {"cell_angstrom": [10.5, 10.5, 29.0], "elements": "O O O O Si Si O Si Si Si Si O O Si O O O O Si O O O Si O O O Si Si O Si Si Si Si O O O O Si O O O Si O Si O O O O Si O O O O O O Si Si O Si O O O O O Si O O O O Si O O Hf O O O O O O O O O O O O O O Hf O Hf O Hf O O Hf O O O O O Hf Hf O Hf O O O O O Hf O Hf Hf Hf O Hf O Hf O Hf O O O O O O Hf Hf Hf O Hf O O O Hf Hf Hf O O O O Hf Hf O O O O Po Po O Ti Ti O Ti O Po O Po O O O O O O O Ti O O", "tags": "111001101011111101001001001001000101011101111011100000110100111010100101112111121122211222112212121121212222222112221212121211122212112121121112111111111111111111111111", "positions_angstrom": [[1.028, 3.824, 10.699], [10.242, 7.406, 12.715], [5.521, 6.254, 16.205], [1.158, 9.436, 7.222], [10.282, 9.322, 8.029], [7.026, 5.681, 12.883], [8.954, 3.2, 10.346], [3.871, 9.848, 6.537], [2.808, 3.815, 16.499], [7.702, 5.45, 6.488], [3.846, 0.19, 9.395], [4.193, 7.331, 10.826], [0.809, 6.563, 10.293], [8.195, 8.215, 16.09], [5.248, 9.056, 13.2], [10.172, 2.934, 12.742], [6.388, 6.367, 6.289], [9.274, 3.844, 15.04], [8.786, 3.986, 8.881], [4.925, 8.612, 6.367], [10.187, 4.795, 8.763], [4.45, 1.598, 8.858], [5.206, 7.167, 7.05], [7.158, 7.297, 13.225], [5.641, 7.363, 8.615], [8.546, 9.056, 5.449], [3.765, 6.341, 12.078], [4.771, 2.083, 7.345], [7.656, 3.997, 5.754], [0.99, 5.08, 9.634], [1.164, 9.407, 5.611], [3.706, 4.853, 7.945], [9.131, 0.048, 5.852], [4.868, 4.808, 9.107], [3.899, 6.18, 7.009], [6.465, 5.47, 11.353], [9.299, 10.493, 7.481], [5.325, 4.5, 10.65], [6.699, 8.28, 10.944], [7.567, 10.076, 12.722], [9.624, 7.906, 7.568], [1.035, 10.321, 10.631], [2.214, 6.646, 12.392], [9.049, 2.725, 13.869], [4.98, 9.744, 10.045], [0.422, 7.996, 5.203], [2.493, 0.397, 10.233], [6.042, 3.064, 10.607], [5.365, 8.132, 10.044], [3.931, 3.467, 7.113], [6.352, 2.299, 7.213], [4.395, 0.877, 6.302], [0.125, 0.099, 5.145], [2.744, 9.601, 5.352], [9.758, 2.029, 17.567], [10.381, 2.782, 11.157], [9.46, 7.758, 5.932], [1.304, 9.018, 11.58], [7.792, 2.586, 6.559], [8.871, 6.288, 5.712], [3.987, 4.808, 11.54], [2.87, 7.947, 18.109], [6.322, 4.731, 13.984], [8.246, 1.367, 5.57], [6.717, 8.708, 12.531], [8.867, 2.793, 7.77], [3.536, 4.566, 15.273], [2.251, 5.004, 8.644], [7.91, 5.144, 8.094], [0.969, 7.395, 11.688], [3.472, 9.816, 8.125], [0.07, 9.585, 9.559], [6.836, 9.717, 18.419], [9.594, 8.336, 15.178], [1.112, 9.778, 23.697], [8.111, 4.438, 18.029], [4.591, 6.593, 13.41], [5.657, 4.391, 17.839], [5.299, 6.116, 19.663], [6.354, 6.28, 23.7], [2.758, 9.697, 20.039], [2.813, 4.804, 17.839], [1.426, 8.028, 21.88], [9.169, 9.783, 23.647], [9.166, 6.287, 23.654], [5.314, 9.86, 19.833], [0.069, 2.922, 19.882], [5.207, 1.03, 23.268], [3.956, 4.537, 21.687], [7.798, 6.283, 22.178], [4.702, 1.623, 14.819], [4.249, 8.002, 19.604], [3.956, 1.03, 21.682], [6.682, 4.532, 21.884], [6.654, 6.205, 18.167], [6.681, 1.031, 21.884], [2.824, 6.208, 20.038], [3.912, 6.29, 23.645], [8.039, 9.508, 20.016], [3.938, 2.727, 16.898], [5.21, 4.532, 23.272], [4.147, 1.046, 19.622], [6.68, 8.032, 21.886], [4.136, 4.357, 19.487], [1.429, 1.03, 21.88], [9.208, 1.032, 21.694], [9.168, 2.781, 23.649], [6.355, 9.782, 23.7], [1.427, 4.534, 21.874], [2.544, 9.779, 22.164], [3.913, 9.783, 23.637], [9.471, 1.342, 19.543], [5.456, 4.227, 15.675], [-0.036, 1.03, 23.275], [9.208, 4.534, 21.695], [5.206, 8.031, 23.272], [0.126, 4.925, 17.78], [-0.036, 4.53, 23.275], [0.118, 6.307, 19.964], [-0.038, 8.029, 23.278], [-0.004, 10.079, 19.35], [1.11, 6.276, 23.698], [8.622, 5.293, 12.95], [1.111, 2.784, 23.691], [2.91, 0.732, 18.065], [2.978, 2.779, 20.056], [4.813, 7.77, 14.998], [2.547, 6.281, 22.166], [7.796, 9.782, 22.176], [3.914, 2.782, 23.636], [9.475, 4.568, 19.621], [6.355, 2.781, 23.696], [4.27, 9.786, 15.388], [1.65, 10.236, 16.275], [7.798, 2.781, 22.174], [9.418, 8.001, 19.535], [2.546, 2.783, 22.162], [7.585, 1.148, 18.611], [8.269, 10.019, 16.705], [9.209, 8.028, 21.694], [8.035, 6.37, 19.874], [1.513, 6.336, 18.503], [1.632, 9.615, 18.265], [3.956, 8.03, 21.684], [7.577, 2.492, 13.136], [1.37, 3.224, 16.115], [6.914, 2.593, 16.344], [6.933, 1.419, 11.508], [7.32, 0.745, 15.376], [5.677, 8.039, 18.162], [3.973, 0.805, 16.473], [10.16, 3.472, 16.712], [0.353, 7.944, 18.025], [6.969, 2.904, 18.387], [8.032, 3.003, 20.054], [1.37, 9.278, 14.559], [2.664, 7.822, 15.007], [9.72, 6.247, 14.413], [9.191, 1.319, 14.708], [0.2, 1.186, 10.994], [8.142, 7.912, 17.788], [5.42, 0.49, 17.456], [2.538, 0.152, 13.484], [6.705, 8.635, 15.508], [5.436, 2.651, 19.516], [4.32, 0.258, 13.662], [5.128, 1.106, 12.188], [8.186, 6.493, 15.758]]}, "run_times": ["melt and quench of 2 cells with the learned potential PET-MAD, 64 runs (168 atoms): 2,137 to 4,847 s each on 4 vCPUs (AMD EPYC, Intel Xeon).", "r²SCAN relaxation, 127 runs (168 atoms): 443 to 2,405 s each on 16 vCPUs (AMD EPYC, Intel Xeon).", "HSE06 single point, 4 runs (168 atoms): 873 to 1,854 s each on 16 vCPUs (AMD EPYC, Intel Xeon)."]}